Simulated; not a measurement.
{"formula": "Pd6ScO8", "space_group": "Fm-3m", "property": "phonon-limited electrical resistivity", "method": {"name": "Harmonic phonons and their coupling to the electrons by linear response in r²SCAN, without spin–orbit coupling, and then the Boltzmann equation, whose result our own script scales to the converged plasma energy", "program": "dft", "known_error": "In our tests it gave 0.35 to 1.6 times the measured resistivities of 37 compounds, and typically 0.85 times."}, "notes": ["The mesh of phonons stands for a supercell 13 Å wide. The electrons' smearing of 0.4 eV, with which the phonons were calculated, can hide a weak charge-density wave. For the sums over the Fermi surface, the phonons and their coupling were interpolated onto a much denser mesh.", "The wire is a square one along an edge of the cubic cell, whose walls scatter every electron diffusely. Wires in other directions may differ: in our two tests on cubic metals, they gave up to 7% more in NiAl, and about twice as much in ReO₃.", "Spin fluctuations are left out, and if they are strong here they would add to the resistivity.", "In our tests on 20 superconductors, λ in r²SCAN was typically 1.5 times the value inferred from experiment."], "structure": {"cell": {"a": 9.475}, "sites": [["Pd", "24d", 0, 0.25, 0.25], ["Sc", "4a", 0, 0, 0], ["O", "32f", 0.1363, 0.1363, 0.1363]], "relaxed_in": "r²SCAN", "starting_structure": "a guess, made by putting other elements into another crystal's structure, and relaxing or resizing it with learned potentials"}, "values": {"resistivity_300K_microohm_cm": 73, "resistivity_rise_300K_percent_per_K": 0.38, "resistivity_77K_microohm_cm": 12, "resistivity_of_8nm_wire_along_best_of_three_axes_300K_microohm_cm": 120, "current_weighted_mean_free_path_300K_nm": 5.4, "drude_lifetime_300K_fs": 30, "electronic_thermal_conductivity_by_wiedemann_franz_300K_W_per_m_K": 10, "plasma_energy_eV": 1.5, "root_mean_square_fermi_speed_1e6_m_per_s": 0.15, "states_of_both_spins_at_fermi_level_per_eV_per_atom": 0.56, "electron_phonon_coupling_lambda": 0.13, "transport_electron_phonon_coupling": 0.16, "phonon_energy_below_which_half_of_the_transport_coupling_lies_meV": 14, "phonon_energy_below_which_half_of_the_resistivity_at_77K_lies_meV": 9.3}, "ground_state": {"method": "r²SCAN", "program": "dft", "energy_above_hull_meV_per_atom": 20, "magnetic_order": "none"}, "notes_on_the_results": {"notes": ["In μΩ cm, the resistivity is 1207 times the transport coupling, λ_tr, over the square of the plasma energy in eV, times 0.92 for how fully 300 K excites the phonons, and times 0.92 for the rest: the current favours the states that scatter least, and the bands change within kT of the Fermi level. The rise with temperature and the value at 77 K are by Ziman's formula, which at 77 K lay 10 to 80% above the full Boltzmann equation in our tests.", "The mean free path isn't scaled to the converged plasma energy, and its convergence with the mesh for the Fermi surface wasn't checked. With an eighth of the points on the mesh for the Fermi surface, the resistivity comes out 1% lower, and the wire's differs by 1%. The density of states on the mesh for the Fermi surface is 7% above the converged one, so λ is probably about as much too high. The figure that is given for the states at the Fermi level is the converged one, and not the mesh's. There were 2 runs, in which the phonons' mesh, the k-points and the Fermi surface's mesh stood for supercells of the following widths. At 13, 27 and 80 Å, the Fermi surface wasn't well resolved, and λ was 0.13. The run at 13, 27 and 107 Å gave this result. The phonons' own mesh wasn't refined.", "The remaining notes are on the crystal's structure and ground state.", "The ground state's Fermi level lies about 0.2 eV below a gap of about 1.5 eV, with 1 hole between them for every 15 atoms."]}, "run_times": {"this_property": ["r²SCAN single point, 2 runs (15 atoms): 8 s (4×4×4 k-mesh) and 25 s (432 k-points) on 4 vCPUs (Intel Xeon).", "r²SCAN relaxation (15 atoms, 6×6×6 k-mesh, 2 steps): 5 s on 16 vCPUs (Intel Xeon).", "r²SCAN DFPT electron–phonon coupling with its ground state, Boltzmann resistivity and Eliashberg equations (15 atoms, 4×4×4 k-mesh, 2×2×2 q-mesh, 12×12×12 fine k- and q-mesh): 32 min on 16 vCPUs (Intel Xeon).", "r²SCAN DFPT electron–phonon coupling with its ground state, Boltzmann resistivity and Eliashberg equations (15 atoms, 4×4×4 k-mesh, 2×2×2 q-mesh, 16×16×16 fine k- and q-mesh): 13 min on 60 vCPUs (Intel Xeon).", "Together these used 22 vCPU-hours."]}}